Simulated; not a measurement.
{"formula": "TaFeRh6", "space_group": "P4/mmm", "property": "relaxed structure and formation energy", "method": {"name": "r²SCAN", "program": "dft", "known_error": "On magnetic metals in our tests, it missed measured formation enthalpies by 0.08 eV per atom and volumes by 2% on average. Its competing phases and elements may have used any of our builds. Put on one zero, their energies agreed within 0.13 meV per atom in nine of ten, but about one magnetic run in fifty ended in another state."}, "notes": ["A learned potential took the relaxation's first steps, and DFT finished it. No distortion of lower symmetry was looked for, except any that an order of spins or orbitals brings, so the crystal may be unstable against one.", "The values with spin–orbit coupling rest on a further run, with no atom moved and the spins started along c. All the others leave it out.", "The hull is built from a list of measured and predicted phases of these elements, in the same method. Most of those were relaxed by a learned potential and then loosely by DFT, which in a few left the potential's cell as it was.", "In our tests the cohesive energies of 22 transition metals missed by 0.4 eV per atom on average, and a compound carries its elements' errors in proportion.", "The states at the Fermi level are averaged over about 0.1 eV.", "A label such as Rh1 counts that element's sites, in the structure's order.", "The formation energy is relative to bcc Ta, ferromagnetic bcc Fe and fcc Rh.", "Our list of phases has no other structure of this formula, so none was compared.", "r²SCAN puts the magnetic metals Cr, Fe and Co too low in energy beside many of their compounds, so one that has been made can seem unstable, most of all where that element is among its competing phases. In our tests, the formation energies of CoSb, Co₂P, Zr₂Co, HfCo₂, FeGe, FeSi and Cr₃Si lay about 0.1 to 0.2 eV per atom above measured ones, but those of Pt's alloys with Cr or Fe (CrPt₃, FePt, FePt₃ and Fe₃Pt) lay about as far below.", "r²SCAN can give a metal moments that are too large, or that the real one lacks, and can choose the wrong order."], "structure": {"cell": {"a": 5.418, "c": 3.812}, "sites": [["Ta", "1a", 0, 0, 0], ["Fe", "1c", 0.5, 0.5, 0], ["Rh", "2f", 0, 0.5, 0], ["Rh", "4k", 0.2529, 0.2529, 0.5]], "relaxed_in": "r²SCAN", "before_relaxation": {"source": "a calculated one from the Alexandria database", "space_group": "P4/mmm", "cell": {"a": 5.468, "c": 3.839}, "sites": [["Ta", "1a", 0, 0, 0], ["Fe", "1c", 0.5, 0.5, 0], ["Rh", "2f", 0, 0.5, 0], ["Rh", "4k", 0.2534, 0.2534, 0.5]]}}, "values": {"formation_energy_eV_per_atom": -0.37, "energy_above_hull_meV_per_atom": 15, "cohesive_energy_eV_per_atom": 6.03, "band_gap_eV": 0.0, "states_at_fermi_level_per_eV_per_atom": 0.62, "unenhanced_sommerfeld_coefficient_mJ_per_K2_per_mol_of_atoms": 1.47, "density_g_per_cm3": 12.68, "volume_Å3_per_atom": 13.99, "magnetic_order": "ferromagnetic", "kind_of_order_is_decided_in_this_method": true, "net_moment_μB_per_formula_unit": 3.94, "formation_energy_with_spin_orbit_eV_per_atom": -0.369, "band_gap_with_spin_orbit_eV": 0.0, "states_at_fermi_level_with_spin_orbit_per_eV_per_atom": 0.64, "dimensions_of_bonding": 3, "is_polar": false, "nearest_neighbours_Å": {"Rh–Rh": 2.68, "Fe–Rh": 2.69, "Ta–Rh": 2.71}, "neighbours": {"Ta": "12 Rh (4 at 2.71 and 8 at 2.72 Å) [cuboctahedron]", "Fe": "12 Rh (8 at 2.69 and 4 at 2.71 Å) [cuboctahedron]", "Rh1": "8 Rh at 2.70 Å, 2 Ta at 2.71 Å and 2 Fe at 2.71 Å [cuboctahedron]", "Rh2": "8 Rh (2 at 2.68, 4 at 2.70 and 2 at 2.74 Å), 2 Fe at 2.69 Å and 2 Ta at 2.72 Å [cuboctahedron]"}, "shortest_distances_of_other_pairs_Å": {"Ta–Ta": 3.81, "Fe–Fe": 3.81, "Ta–Fe": 3.83}, "lowest_mixture_of_other_formulas": [{"formula": "TaRh3", "space_group": "Pm-3m", "share_of_atoms": 0.5, "formation_energy_eV_per_atom": -0.649, "structure_is_from": "the Materials Project"}, {"formula": "FeRh7", "space_group": "Fm-3m", "share_of_atoms": 0.333, "formation_energy_eV_per_atom": -0.065, "structure_is_from": "Alexandria"}, {"formula": "FeRh", "space_group": "Pm-3m", "share_of_atoms": 0.167, "formation_energy_eV_per_atom": -0.235, "structure_is_from": "the Materials Project"}], "energy_above_that_mixture_meV_per_atom": 15}, "run_times": {"relaxation_and_ground_state": ["The learned potential PET-OMat, first guess at the structure, which DFT may not use (8 atoms): 8 s on 4 vCPUs (AMD EPYC).", "r²SCAN single point, 10 runs: from 8 s (8 atoms, 300 k-points, light settings) to 28 s (8 atoms, 896 k-points, spin-polarised) on 4 vCPUs (AMD EPYC), summing to 2.8 min.", "r²SCAN single point, 5 runs (spin-polarised): from 13 s (16 atoms, 160 k-points, light settings) to 83 s (32 atoms, 224 k-points) on 16 vCPUs (AMD EPYC), summing to 2.8 min.", "r²SCAN relaxation, 4 runs (spin-polarised): from 9 s (8 atoms, 320 k-points, 5 steps) to 55 s (32 atoms, 80 k-points, 4 steps) on 16 vCPUs (AMD EPYC), summing to 99 s.", "r²SCAN single point with band energies (8 atoms, 896 k-points, bands at 198 k-points, spin-polarised): 18 s on 16 vCPUs (AMD EPYC).", "r²SCAN single point with density of states (8 atoms, 250 k-points, 2,000-point k-mesh for the density of states, spin-polarised): 19 s on 16 vCPUs (AMD EPYC).", "r²SCAN+SOC single point with density of states (8 atoms, 250 k-points, 2,000-point k-mesh for the density of states): 27 s on 16 vCPUs (AMD EPYC).", "Together these used 1.7 vCPU-hours."]}}